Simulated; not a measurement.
{"formula": "Ca2ZrVO6", "space_group": "C2/m", "property": "effective masses", "method": {"name": "r²SCAN+U without spin–orbit coupling or phonons, as the bare bands' conductivity masses, averaged over each edge's carriers at 300 K", "program": "The DFT code and BoltzTraP2 26.3.1"}, "notes": ["A carrier's mass is the harmonic mean over directions.", "The distance to the next band is the least at one k-point, among the states within 0.1 eV of the edge.", "The masses are averaged over magnetic domains.", "The moments are held in their order, which a real crystal may have lost at 300 K. Another order, even of nearly the same energy, can halve or double a heavy mass.", "Values are capped at 50 mₑ. A heavier mass is only rough, and the interpolation's noise can make it far too light.", "These masses can depend strongly on the U, and with the same U two codes differed by a quarter in one of our tests. Real carriers in such a crystal may hop as small polarons, which are left out.", "The remaining notes are on the crystal's structure and ground state.", "r²SCAN+U can choose the wrong magnetic order, or give one to a crystal that really has none.", "A U can give moments to a compound with one d electron that really has none, as it does the metal SrVO₃, and VO₂, whose ions really pair."], "caution": "Some of these results are doubtful; see the notes after them.", "values": {"electron_mass_mₑ": 1.2, "electron_masses_by_direction_mₑ": {"at 3° from the normal to the bc plane": 0.82, "along b": 1.6, "at 3° from c": 1.6}, "electron_density_of_states_mass_mₑ": 2.5, "effective_density_of_conduction_states_at_300_K_per_cm3": 1e+20, "distance_to_the_next_conduction_band_of_its_spin_eV": 0.13, "hole_mass_mₑ": 10, "hole_masses_by_direction_mₑ": {"along b": 5.6, "along c": 8.9, "normal to the bc plane": "over 50"}, "hole_density_of_states_mass_mₑ": 18, "effective_density_of_valence_states_at_300_K_per_cm3": 2e+21, "distance_to_the_next_valence_band_of_its_spin_eV": 1.36}, "structure": {"cell": {"a": 9.452, "b": 5.589, "c": 5.56, "beta": 125.61}, "sites": [["Ca", "4i", 0.2485, 0, 0.7282], ["Zr", "2a", 0, 0, 0], ["V", "2d", 0, 0.5, 0.5], ["O", "4i", 0.2656, 0, 0.1681], ["O", "8j", 0.0545, 0.2556, 0.3117]], "relaxed_in": "r²SCAN+U (U = 1 eV on V)", "starting_structure": "a calculated one from the Alexandria database"}, "ground_state": {"method": "r²SCAN+U", "program": "dft", "energy_above_hull_meV_per_atom": 40, "magnetic_order": "antiferromagnetic"}, "notes_on_the_results": {"notes": ["Holes: 5.59 mₑ along b, 8.95 along c and 120 normal to the bc plane, with a harmonic mean of 10.0. Their density-of-states mass, with all bands and valleys, is 18.2 mₑ. At the edge's own wavevector, the next band of its spin lies 1.65 eV lower. Among the states within 0.1 eV of the edge, that vertical distance falls to about 1.36 eV.", "The gap of these bands, 1.02 eV, is well under HSE06's, 2.58, but HSE06 can overstate the gaps of such compounds, so either may be the nearer.", "The magnetic cell is twice as large as the crystal's primitive cell. That folds the bands, so the next band can be the same one, brought from another wavevector."], "on_the_method": {"known_error": "We have no test on magnets or on bands as narrow as its holes', whose masses depend strongly on the functional and the U, and whose real carriers often hop as small polarons."}}, "run_times": {"this_property": ["r²SCAN+U single point with band energies, 6 runs (20 atoms, 192 k-points, spin-polarised): from 42 s (bands at 1 k-point) to 93 s (bands at 309 k-points) on 16 vCPUs (AMD EPYC), summing to 6.5 min.", "BoltzTraP2, band interpolation and Boltzmann transport (20 atoms, 6 bands, 644 irreducible k-points): 10 s on 4 vCPUs (AMD EPYC).", "Together these used 1.7 vCPU-hours."]}}